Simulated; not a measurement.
{"subject": "α-Ga₂O₃ with Hf on 6.25% of the Ga sites (2.6×10²¹ cm⁻³)", "series": ["Dopants on 6.25% of the Ga sites of α-Ga₂O₃ (2.6×10²¹ cm⁻³)", "Hf on Ga in α-Ga₂O₃"], "host": {"name": "α-Ga₂O₃", "space_group": "R-3c", "conventional_vectors_ang": {"a": [4.986, 0.0, 0.0], "b": [-2.493, 4.318, 0.0], "c": [0.0, 0.0, 13.444]}, "about": "Its lattice was relaxed beforehand in our DFT code, with r²SCAN.", "conduction_edge_at": "Γ", "valence_edge_at": "0.45 of the way from Γ to X"}, "cell": {"about": "One neutral dopant in a periodic cell with the undoped lattice, so the dopants form an ordered array, all of them substitutional, with no pairs, clusters or compensating defects. It doesn't show whether so much can be dissolved, or how much of it would be active in a real sample. In particular, one neutral dopant can't form a negative DX centre by taking another's electron.", "formula": "Ga15O24Hf", "nearest_dopants_apart_ang": 7.3, "vectors_ang": [[0.0, -5.757, -4.481], [-4.986, -2.878, 4.481], [-4.986, 2.878, -4.481]]}, "structure": {"method": "r²SCAN in VASP 6.6.1 (our patched build), on a k-mesh of 4×4×4, shifted off Γ, with our own optimiser. PBEsol first relaxed 6 starts with no symmetry in a cell of 80 atoms: the dopant on its site, with its neighbours moved out or in, with a bond broken in either of two ways, and shaken. r²SCAN then relaxed the lowest few there, each with the symmetry that it nearly had, and the best once more with no symmetry and a bond stretched. The lowest, and up to three others that might be lower at this concentration, were then relaxed in this cell. A form with less symmetry is taken only if it's lower by about 0.03 eV. In r²SCAN, a dopant whose valence differs from the replaced atom's began with a moment, and unless one is given lost it, or was lower without it. A hybrid's own relaxation, which wasn't run, might trap a carrier that this leaves free.", "site": "Ga site, beside 6 O", "point_group": "3", "keeps_the_site's_symmetry": true, "dopant's_move_ang": 0.02, "bonds_ang": ["O 1.986", "O 1.986", "O 1.986", "O 2.120", "O 2.120", "O 2.120"], "the_replaced_atom's_bonds_ang": ["O 1.927", "O 1.927", "O 1.927", "O 2.071", "O 2.071", "O 2.071"], "atoms_near_the_dopant_ang": ["Hf 0.000 0.000 0.000", "O -1.798 0.110 -0.837", "O 0.804 -1.612 -0.836", "O 0.994 1.502 -0.836", "O -0.732 -1.350 1.461", "O 1.535 0.040 1.461", "O -0.803 1.309 1.461", "Ga 0.000 0.000 2.946", "Ga 0.002 -2.952 0.632", "Ga 2.556 1.478 0.632", "Ga -2.558 1.474 0.632", "O -1.498 -2.867 -0.800", "O 3.232 0.136 -0.800", "O -1.734 2.731 -0.799", "Ga -2.521 -1.471 -1.664", "Ga 2.535 -1.448 -1.664", "Ga -0.013 2.919 -1.664", "O 1.739 -0.121 -3.042", "O -0.764 1.567 -3.042", "O -0.975 -1.445 -3.042", "Ga -2.483 -1.432 2.252", "Ga 2.481 -1.435 2.252", "Ga 0.002 2.866 2.252"]}, "lattice_strain": {"method": "r²SCAN in VASP 6.6.1 (our patched build): the doped cell's stress, less the undoped cell's and corrected for the plane waves' cutoff and the forces left on its atoms, over the host's stiffness. This is the strain that would free the cell, to first order, averaged over the dopant's orientations. It includes the free carriers' own effect. The bands below are at the undoped lattice, and the gap's further change is the undoped host's under this strain, in r²SCAN.", "known_error": "Against measured lattices, for 17 dopants in Si, Ge, diamond, GaAs, GaSb and two oxides, the median error in the strain over the dopants' density was 0.25 Å³, or 9%, with every sign right, which passed our check. In those oxides, Nb's in SrTiO₃ was 1% too large, and Sn's in In₂O₃ 37% too small. It has no layered host.", "mean_linear_strain_percent": 1.148, "by_axis_percent": {"across c": 1.172, "along c": 1.1}, "linear_strain_over_the_dopants'_density_ang3": 4.43, "gap's_further_change_eV": -0.387}, "bands": {"method": "Each method is a self-consistent run in VASP 6.6.1 (our patched build) on the structure above, with a Gaussian smearing of 0.08 eV and no spin–orbit coupling. Our own script unfolds its orbitals by projecting them on the host's Bloch states. A doped cell's band edge is where most of the weight of the host's edge state has gone, so the dopant's own states may lie in the gap beyond it. Where the dopant splits degenerate states, an edge or valley is the mean of those that fold onto one k-point of the cell. Changes are from the same cell with no dopant, and an edge's own shift is against the mean potential at the cores of the host's atoms beyond the dopant's neighbours. A share on an atom is that of the weight within all the atoms' spheres. Carriers count as free where over half of their orbital (or 35%, if that gives a whole number of them) lies on the host's few states nearest the edge, or nearly all on its nearest dozen, and the edge itself holds some. Two filled orbitals that share one such state evenly count as one. The plane waves reach 430 eV, with the PAW files Ga_d_GW, Hf_pv and O_GW. The undoped host's Fermi surface for that many carriers comes from fine k-meshes of its primitive cell, in the same method, at 0 K, and gives the rigid bands' values. The unfolded band's shift and slope at one pair of k-points then give the values with the dopant, and those with the same carriers in a uniform background in its place. Those points lie away from the array's Bragg planes, on HSE06's surface for the nearest of 0.5, 1, 2 or 3 carriers in the cell. An ordered array also slows an orbital just by mixing in the host's states that it folds nearby, as a random alloy wouldn't. So the slope is divided by that which the same mixture of up to 14 of the nearest would have in the rigid bands. The Fermi level and the edges keep the array's repulsion between those states, except among nearly level ones, whose mean is taken. The optical mass is ne²/ε₀ωp², with ωp unscreened, so a measured plasma edge lies lower by about √ε∞. It has no enhancement by phonons. None of these functionals has the carriers' dynamical screening, which narrows a real doped crystal's gap, and only the hybrid has part of their exchange. The array folds host states near the conduction edge onto each other, and the dopant's self-consistent potential mixes them. The scattering potential is the root-mean-square matrix element between those that first become nearly level, about 1.91 eV from the edge and 0.86 Å⁻¹ apart, times the cell's volume. Where a second band is nearly level at the same wavevector, the mean includes the element with it too, which may be zero by symmetry. In the Born approximation the rate of scattering between them goes as its square. It isn't a mobility, and says nothing of scattering between other states. It's left out where the dopant mixes them strongly with further levels. Levels are from the doped cell's valence edge, and their ranges are over the k-points that were run. The dopant's own are the states with over a quarter of their weight on it, within the energies that were looked at.", "known_error": "The masses missed our check against measured plasma energies: for 10 pairs of host and dopant, HSE06's median error was 32%, and the meta-GGAs' 19 to 34%. In HSE06, Mo in In₂O₃ got no mass, and counts as a miss. P in Ge was within 1%, Sn in In₂O₃ about 10% too light, C in GaAs 45% too heavy, and Nb in SrTiO₃ 65% too light. Two labs' masses for Al in ZnO themselves differ by a factor of 1.8. The rise of the absorption edge, or of the Fermi level over the valence edge, missed our check: for 10 donors in oxides and GaN, HSE06's was always above the measured one, by a median of 0.24 eV, or 82%, and the meta-GGAs' by 0.23 to 0.29 eV. It had the right order in 39 of the 41 pairs of one lab's samples that differ by over 0.05 eV. The gap's narrowing by carriers missed our check: for Si in β-Ga₂O₃ and Zn in GaAs, HSE06 gave only about 12% of that inferred from measurements, and the meta-GGAs about 5%. In our tests on F in ZnO and Al in Si, a cutoff of 620 eV with finer grids moved the meta-GGAs' change of gap, Fermi level and mass by at most 1%. For Al in 54 atoms of Si, a finer k-mesh moved HSE06's by 3%, 1% and under 1%. The array's shape matters. For 147 dopants in two shapes of cell, scaled to one concentration, r²SCAN's change of gap differed by a median of 0.012 eV (28% of it), and for one in ten by over 0.04 eV, or more than its own size. Between two shapes of cell, for 120 donors and acceptors in r²SCAN, the dopant's effect on the Fermi level differed by a median of 0.006 eV (2% of its depth), and for one in ten by over 0.04 eV (9%). Its effect on the mass differed by under 4% of the mass for nine in ten.", "HSE06, a screened hybrid": {"k_mesh": "3×3×3, through Γ", "spin": "It was run without spin.", "outcome": "Each dopant gives 1 free electron to the host's conduction band, or 2.6×10²¹ cm⁻³.", "undoped_gap_eV": 4.616, "gap_change_eV": 0.022, "conduction_edge": {"shift_eV": -0.118, "weight_kept_percent": 96, "on_the_dopant_percent": 1.3}, "valence_edge": {"shift_eV": -0.139, "weight_kept_percent": 93, "on_the_dopant_percent": 0.2}, "free_electrons": {"with_the_dopant": {"fermi_level_above_the_conduction_edge_eV": 1.804, "fermi_level_above_the_valence_edge_eV": 6.441, "optical_mass_in_electron_masses": 0.525, "unscreened_plasma_energy_eV": 2.61}, "undoped_in_a_uniform_background": {"gap_change_eV": -0.249, "fermi_level_above_the_conduction_edge_eV": 1.926, "optical_mass_in_electron_masses": 0.491, "unscreened_plasma_energy_eV": 2.7}, "undoped_with_rigid_bands": {"fermi_level_above_the_conduction_edge_eV": 1.841, "optical_mass_in_electron_masses": 0.512, "optical_mass_by_axis": {"across c": 0.501, "along c": 0.538}, "unscreened_plasma_energy_eV": 2.64, "states_at_the_fermi_level_per_eV_cm3": 2.9e+21}}, "band_at_the_fermi_surface": {"slope_over_the_undoped_band's": 0.98, "with_only_the_seven_nearest_put_down_to_the_array": 0.96, "with_the_array's_own_slowing": 0.94, "weight_kept_percent": 91, "on_the_dopant_percent": 4.5, "mostly_in_its_shell": "d", "on_the_replaced_atom_when_undoped_percent": 3.2}, "scattering_potential_for_electrons_eV_ang3": 21.0, "dopant's_own_levels": [{"shell": "d", "lies": "in the conduction band", "mean_eV": 7.46, "range_eV": [7.26, 7.7], "filled_percent": 0, "on_the_dopant_percent": 60}], "energies_looked_at_eV": [-1.2, 8.1]}, "r²SCAN, a meta-GGA": {"k_mesh": "6×6×6, shifted off Γ", "spin": "It was run without spin.", "outcome": "Each dopant gives 1 free electron to the host's conduction band, or 2.6×10²¹ cm⁻³.", "undoped_gap_eV": 3.513, "gap_change_eV": 0.234, "conduction_edge": {"shift_eV": 0.102, "weight_kept_percent": 96, "on_the_dopant_percent": 1.3}, "valence_edge": {"shift_eV": -0.132, "weight_kept_percent": 93, "on_the_dopant_percent": 0.3}, "free_electrons": {"with_the_dopant": {"fermi_level_above_the_conduction_edge_eV": 1.683, "fermi_level_above_the_valence_edge_eV": 5.429, "optical_mass_in_electron_masses": 0.583, "unscreened_plasma_energy_eV": 2.47}, "undoped_in_a_uniform_background": {"gap_change_eV": -0.038, "fermi_level_above_the_conduction_edge_eV": 1.813, "optical_mass_in_electron_masses": 0.536, "unscreened_plasma_energy_eV": 2.58}, "undoped_with_rigid_bands": {"fermi_level_above_the_conduction_edge_eV": 1.804, "optical_mass_in_electron_masses": 0.537, "optical_mass_by_axis": {"across c": 0.525, "along c": 0.562}, "unscreened_plasma_energy_eV": 2.58, "states_at_the_fermi_level_per_eV_cm3": 3e+21}, "rigid_bands'_change_with_spin_orbit_coupling": {"fermi_level's_depth_eV": 0.0, "optical_mass_percent": 0}}, "band_at_the_fermi_surface": {"slope_over_the_undoped_band's": 0.92, "with_only_the_seven_nearest_put_down_to_the_array": 0.91, "with_the_array's_own_slowing": 0.88, "weight_kept_percent": 89, "on_the_dopant_percent": 5.3, "mostly_in_its_shell": "d", "on_the_replaced_atom_when_undoped_percent": 3.2}, "scattering_potential_for_electrons_eV_ang3": 20.0, "dopant's_own_levels": [{"shell": "d", "lies": "in the conduction band", "mean_eV": 6.31, "range_eV": [6.03, 6.7], "filled_percent": 0, "on_the_dopant_percent": 62}], "energies_looked_at_eV": [-1.1, 7.2]}, "TASK, a meta-GGA made for band gaps": {"k_mesh": "6×6×6, shifted off Γ", "spin": "It was run without spin.", "outcome": "Each dopant gives 1 free electron to the host's conduction band, or 2.6×10²¹ cm⁻³.", "undoped_gap_eV": 4.581, "gap_change_eV": 0.197, "conduction_edge": {"shift_eV": 0.054, "weight_kept_percent": 96, "on_the_dopant_percent": 1.2}, "valence_edge": {"shift_eV": -0.142, "weight_kept_percent": 93, "on_the_dopant_percent": 0.2}, "free_electrons": {"with_the_dopant": {"fermi_level_above_the_conduction_edge_eV": 1.609, "fermi_level_above_the_valence_edge_eV": 6.387, "optical_mass_in_electron_masses": 0.595, "unscreened_plasma_energy_eV": 2.45}, "undoped_in_a_uniform_background": {"gap_change_eV": -0.072, "fermi_level_above_the_conduction_edge_eV": 1.74, "optical_mass_in_electron_masses": 0.536, "unscreened_plasma_energy_eV": 2.58}, "undoped_with_rigid_bands": {"fermi_level_above_the_conduction_edge_eV": 1.726, "optical_mass_in_electron_masses": 0.539, "optical_mass_by_axis": {"across c": 0.526, "along c": 0.567}, "unscreened_plasma_energy_eV": 2.58, "states_at_the_fermi_level_per_eV_cm3": 3.1e+21}}, "band_at_the_fermi_surface": {"slope_over_the_undoped_band's": 0.91, "with_only_the_seven_nearest_put_down_to_the_array": 0.89, "with_the_array's_own_slowing": 0.86, "weight_kept_percent": 87, "on_the_dopant_percent": 6.3, "mostly_in_its_shell": "d", "on_the_replaced_atom_when_undoped_percent": 3.3}, "scattering_potential_for_electrons_eV_ang3": 24.0, "dopant's_own_levels": [{"shell": "d", "lies": "in the conduction band", "mean_eV": 7.17, "range_eV": [6.91, 7.63], "filled_percent": 0, "on_the_dopant_percent": 65}], "energies_looked_at_eV": [-1.1, 8.3]}, "LAK, a meta-GGA made for gaps and bonding": {"k_mesh": "6×6×6, shifted off Γ", "spin": "It was run without spin.", "outcome": "Each dopant gives 1 free electron to the host's conduction band, or 2.6×10²¹ cm⁻³.", "undoped_gap_eV": 3.833, "gap_change_eV": 0.234, "conduction_edge": {"shift_eV": 0.102, "weight_kept_percent": 96, "on_the_dopant_percent": 1.3}, "valence_edge": {"shift_eV": -0.133, "weight_kept_percent": 93, "on_the_dopant_percent": 0.3}, "free_electrons": {"with_the_dopant": {"fermi_level_above_the_conduction_edge_eV": 1.662, "fermi_level_above_the_valence_edge_eV": 5.729, "optical_mass_in_electron_masses": 0.588, "unscreened_plasma_energy_eV": 2.47}, "undoped_in_a_uniform_background": {"gap_change_eV": -0.03, "fermi_level_above_the_conduction_edge_eV": 1.792, "optical_mass_in_electron_masses": 0.532, "unscreened_plasma_energy_eV": 2.59}, "undoped_with_rigid_bands": {"fermi_level_above_the_conduction_edge_eV": 1.784, "optical_mass_in_electron_masses": 0.533, "optical_mass_by_axis": {"across c": 0.521, "along c": 0.558}, "unscreened_plasma_energy_eV": 2.59, "states_at_the_fermi_level_per_eV_cm3": 3e+21}}, "band_at_the_fermi_surface": {"slope_over_the_undoped_band's": 0.91, "with_only_the_seven_nearest_put_down_to_the_array": 0.89, "with_the_array's_own_slowing": 0.87, "weight_kept_percent": 87, "on_the_dopant_percent": 6.5, "mostly_in_its_shell": "d", "on_the_replaced_atom_when_undoped_percent": 3.3}, "scattering_potential_for_electrons_eV_ang3": 20.0, "dopant's_own_levels": [{"shell": "d", "lies": "in the conduction band", "mean_eV": 6.55, "range_eV": [6.3, 6.99], "filled_percent": 0, "on_the_dopant_percent": 64}], "energies_looked_at_eV": [-1.1, 7.6]}, "agreement": "The methods agree on the number of free carriers. At the undoped lattice the gap widens in HSE06, r²SCAN, TASK and LAK. Against the rigid bands', the optical mass changes by no more than 8% in HSE06, and rises in r²SCAN, TASK and LAK. That difference may be due to the correction for the array, rather than to the functionals."}, "run_times": ["PBEsol relaxation of a doped cell in VASP, 6 runs (80 atoms): 210 to 554 s each on 16 vCPUs (AMD EPYC, Intel Xeon).", "r²SCAN relaxation of a doped cell in VASP, 4 runs (40 to 80 atoms): 801 to 6,928 s each on 32 vCPUs (AMD EPYC, Intel Xeon).", "r²SCAN bands of the doped cell in VASP (40 atoms): 790 s on 16 vCPUs (AMD EPYC).", "r²SCAN stress of the doped cell in VASP (40 atoms): 1,183 s on 16 vCPUs (AMD EPYC).", "r²SCAN stress of the undoped cell in VASP (40 atoms): 767 s on 16 vCPUs (AMD EPYC).", "r²SCAN bands of the undoped cell in VASP (40 atoms): 551 s on 16 vCPUs (Intel Xeon).", "r²SCAN bands of the undoped cell with carriers in a uniform background in VASP (40 atoms): 601 s on 16 vCPUs (AMD EPYC).", "TASK bands of the doped cell in VASP (40 atoms): 1,041 s on 16 vCPUs (AMD EPYC).", "TASK bands of the undoped cell in VASP (40 atoms): 724 s on 16 vCPUs (AMD EPYC).", "TASK bands of the undoped cell with carriers in a uniform background in VASP (40 atoms): 618 s on 16 vCPUs (AMD EPYC).", "LAK bands of the doped cell in VASP (40 atoms): 859 s on 16 vCPUs (AMD EPYC).", "LAK bands of the undoped cell in VASP (40 atoms): 763 s on 16 vCPUs (AMD EPYC).", "LAK bands of the undoped cell with carriers in a uniform background in VASP (40 atoms): 635 s on 16 vCPUs (AMD EPYC).", "HSE06 bands of the doped cell in VASP (40 atoms): 4,420 s on 32 vCPUs (AMD EPYC).", "HSE06 bands of the undoped cell in VASP (40 atoms): 5,121 s on 32 vCPUs (AMD EPYC).", "HSE06 bands of the undoped cell with carriers in a uniform background in VASP (40 atoms): 4,682 s on 32 vCPUs (AMD EPYC)."]}